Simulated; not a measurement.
{"material": "amorphous SiO₂/largely crystalline HfO₂ with an oxide layer of 75% Ti and 25% Be", "family": "dipole layers between amorphous silica and largely crystalline hafnia", "design": {"dopant": "Ti", "codopant": "Be", "share": 25}, "added_cations_1e14_per_cm2": {"Be": 1.81, "Ti": 5.44}, "method": "Learned potentials made this structure. NEP89 quenched the two films, and PET-MAD relaxed them, and then, with every mass set to 25 u, melted the middle of the stack at 5000 K, held it at 3200 K for 4.5 ps, cooled it to 1400 K in 9 ps and then to 100 K, and relaxed it. r²SCAN at 500 eV (PAW, Γ point, dipole correction) then relaxed it for up to 12 steps, towards 0.12 eV/Å. Atoms tagged 0 stayed where the potentials put them, and those tagged 2 moved as one body. The undoped stacks' and crystalline oxides' values were calculated beforehand in the DFT code, with the same PAW files. A threshold shift is the vacuum step of a blank, which is the same stack with a layer of HfO₂, less this stack's.", "check_against_measurements": "This method missed its check: for six elements, differences between mean shifts were 0.32 V off, where 0.25 was allowed and predicting no change gives 0.44. That supports a large change's direction, and not its size. The other quantities are unchecked. No measured shift was compared for Be. Measured with Ti alone, in other stacks: about +0.25 V for 1 nm of its oxide (Maeng et al., Applied Physics Letters 96, 082905, 2010).", "limits": "There is no silicon channel, gate metal or fixed charge, and the layer was put at the interface by hand. The potentials have no explicit long-range electrostatics. PET-MAD's energies favour large dipoles more than r²SCAN's do, so it probably exaggerates differences between layers. The slab's free faces can set its gap. The melt's height is fixed by an assumed volume for each oxide, which the added thickness mostly repeats.", "note": "This is one small glass. Its step scatters from glass to glass by 0.6 to 1.2 V, depending on the layer, so only the mean of many is a prediction. A state's shares are as the DFT code divides it among the atoms, and another division would give other shares.", "zero_of_the_shifts": "The blank only adds HfO₂ to HfO₂, which should shift nothing, yet its vacuum step lies 0.26 ± 0.05 V from that of the stack with no layer, for an unknown cause. So the zero of these shifts is unsure by about that much, and those from the blank were mostly more negative than the measured ones. This layer's mean shift is negative from the blank and positive from the stack with no layer, so the calculation doesn't show which way it moves a threshold.", "threshold_shift_of_all_cells_V": {"mean": -0.066, "standard_error": 0.066, "cells": 126, "mean_from_the_stack_with_no_layer": 0.199}, "r2SCAN": {"vacuum_step_hafnia_less_silica_eV": -1.599, "slab_gap_eV": 2.919, "highest_filled_state_shares": {"O": 0.94, "Si": 0.0, "Hf": 0.06, "Ti": 0.01, "Be": 0.0}, "lowest_empty_state_shares": {"O": 0.19, "Si": 0.0, "Hf": 0.01, "Ti": 0.8, "Be": 0.0}, "threshold_shift_V": 0.369, "largest_force_left_eV_per_angstrom": 0.087, "dopants": {"Be": {"effective_coordination_number": 3.36, "oxygen_bond_angstrom": 1.603, "share_of_its_oxygens_on_Si": 0.86, "share_of_its_oxygens_on_Hf": 0.57}, "Ti": {"effective_coordination_number": 4.24, "oxygen_bond_angstrom": 1.862, "share_of_its_oxygens_on_Si": 0.36, "share_of_its_oxygens_on_Hf": 0.5}}, "Si_O_Si_bridges": 39, "oxygens_on_one_Si": 18, "O_O_bonds": 0}, "structure_from_the_learned_potentials": {"cell_angstrom": [10.5, 10.5, 28.0], "elements": "O Si O O Si Si O O O O O Si O Si O Si O O Si O O O O Si Si O Si O Si O Si O O O Si Si O O Si O O O Si O Si O Si Si Si O O O Si Si O O O Si O O O O O O O Si O O O O O O O O O Hf Hf O O O O O O O O Hf O O O O O O O Hf O O O O O O Hf Hf O O O O Hf O Hf Hf O O O Hf Hf O O O O Hf O O O Hf O Hf O O O Hf Hf Hf O Hf O Hf O Hf Hf Hf Hf O O Hf O Ti O O Be O O O O Ti Ti O O Ti O O O Be O Ti Ti O", "tags": "1000001100100110001011011011110010101011100100010011000011100010000010102122111222221221122212122111122111111221111212211121222222222211112211111111111111111111111111", "positions_angstrom": [[8.375, 9.446, 9.452], [5.124, 1.172, 6.051], [5.323, 3.706, 8.389], [8.865, 1.651, 5.754], [7.66, 2.62, 6.273], [10.136, 1.412, 6.724], [8.118, 0.401, 12.082], [3.89, 0.61, 10.192], [8.237, 4.099, 6.02], [4.528, 6.225, 8.395], [2.632, 0.238, 12.718], [8.641, 9.618, 7.881], [7.549, 8.554, 5.029], [9.225, 8.601, 16.216], [6.717, 8.013, 14.407], [0.167, 6.698, 8.415], [8.772, 8.165, 7.179], [3.753, 8.69, 8.856], [3.001, 10.077, 9.283], [9.89, 0.076, 7.602], [9.64, 4.311, 10.006], [5.429, 0.984, 12.607], [0.75, 8.021, 7.619], [1.461, 9.901, 11.882], [2.587, 1.788, 13.234], [2.434, 0.303, 7.915], [7.151, 8.818, 10.301], [0.279, 0.475, 11.848], [2.225, 3.722, 10.796], [3.332, 4.336, 9.808], [5.025, 7.752, 8.44], [9.002, 6.321, 5.211], [6.117, 1.87, 10.15], [10.246, 2.674, 7.753], [9.423, 1.277, 11.695], [6.013, 2.256, 8.586], [9.327, 2.408, 12.886], [3.163, 4.462, 6.992], [10.214, 2.897, 9.385], [2.843, 2.826, 12.008], [5.987, 9.804, 10.726], [3.552, 1.296, 5.671], [1.809, 5.321, 6.69], [9.493, 4.468, 14.686], [9.44, 5.14, 6.239], [1.423, 5.681, 8.242], [2.34, 0.419, 6.305], [3.536, 8.356, 14.479], [8.935, 7.883, 5.57], [7.305, 10.165, 7.156], [1.862, 9.598, 10.34], [1.334, 4.913, 11.491], [4.047, 4.688, 8.384], [1.264, 8.144, 6.07], [5.156, 1.198, 7.689], [0.493, 4.634, 5.969], [6.325, 7.729, 9.432], [5.311, 0.721, 10.994], [9.326, 1.788, 10.156], [9.471, 5.82, 7.716], [0.996, 1.225, 5.899], [10.416, 8.448, 5.166], [3.786, 1.976, 14.379], [2.024, 6.709, 5.823], [6.22, 2.295, 5.561], [6.49, 9.203, 6.108], [7.465, 2.416, 7.877], [5.609, 8.139, 6.964], [10.33, 6.981, 9.963], [2.268, 9.375, 5.782], [1.251, 2.782, 9.9], [5.518, 10.246, 5.374], [4.454, 5.005, 22.921], [2.098, 10.336, 18.182], [6.938, 10.254, 21.153], [8.413, 3.255, 22.54], [9.958, 6.55, 18.707], [5.543, 8.613, 19.411], [8.518, 5.059, 18.546], [1.689, 3.251, 21.154], [4.456, 8.503, 22.917], [6.936, 3.256, 21.157], [9.661, 3.263, 20.953], [4.457, 1.504, 22.918], [0.03, 3.25, 17.024], [5.824, 5.005, 21.448], [4.414, 10.256, 20.96], [0.016, 9.42, 16.835], [3.982, 8.56, 17.26], [1.689, 6.751, 21.156], [2.014, 1.499, 22.968], [9.708, 1.507, 22.906], [3.956, 7.636, 13.053], [0.575, 5.002, 21.439], [0.41, 1.736, 19.405], [7.268, 8.506, 22.968], [2.013, 4.999, 22.969], [6.168, 1.068, 15.068], [2.901, 8.139, 19.264], [5.057, 1.51, 19.236], [0.034, 10.429, 18.734], [0.578, 8.5, 21.437], [4.41, 6.757, 20.962], [5.677, 4.984, 19.24], [4.476, 4.865, 14.078], [8.631, 1.512, 15.262], [9.423, 3.077, 18.679], [2.015, 8.354, 15.116], [1.928, 8.39, 17.478], [0.579, 1.501, 21.436], [7.269, 1.504, 22.967], [7.857, 9.492, 16.319], [1.284, 2.104, 14.097], [5.848, 8.606, 16.253], [4.343, 3.36, 18.838], [2.014, 8.503, 22.968], [2.412, 4.284, 15.909], [6.938, 6.754, 21.158], [1.691, 10.252, 21.151], [7.307, 1.047, 16.824], [4.443, 7.242, 15.358], [6.042, 6.896, 17.416], [9.707, 5.007, 22.913], [7.367, 1.568, 13.515], [9.709, 8.503, 22.908], [8.414, 6.753, 22.541], [4.409, 3.26, 20.962], [9.661, 6.756, 20.952], [7.267, 5.004, 22.971], [3.159, 3.25, 22.546], [8.415, 10.253, 22.538], [5.826, 1.504, 21.446], [9.664, 10.255, 20.952], [3.161, 10.251, 22.544], [8.939, 7.316, 17.15], [6.854, 4.974, 17.384], [2.543, 2.916, 18.237], [10.204, 2.74, 15.028], [3.161, 6.75, 22.546], [5.827, 8.505, 21.446], [4.215, 10.088, 18.829], [3.238, 5.3, 18.484], [0.439, 4.753, 19.229], [4.48, 6.93, 18.857], [8.882, 0.929, 18.163], [3.969, 3.692, 15.326], [6.909, 3.444, 13.34], [1.018, 8.614, 12.714], [4.856, 0.677, 14.247], [9.633, 8.234, 14.636], [6.82, 6.135, 12.873], [5.057, 3.741, 16.863], [7.525, 2.952, 17.611], [10.205, 5.6, 11.153], [8.098, 7.573, 13.219], [7.876, 8.256, 11.638], [1.064, 6.522, 17.467], [1.758, 4.46, 17.718], [9.222, 6.062, 12.688], [4.403, 9.705, 14.765], [5.71, 10.367, 17.371], [0.703, 8.368, 14.16], [7.053, 5.293, 15.409], [7.9, 4.805, 13.871], [5.238, 6.504, 13.802], [0.244, 8.442, 19.252]]}, "structure_after_r2SCAN": {"cell_angstrom": [10.5, 10.5, 28.0], "elements": "O Si O O Si Si O O O O O Si O Si O Si O O Si O O O O Si Si O Si O Si O Si O O O Si Si O O Si O O O Si O Si O Si Si Si O O O Si Si O O O Si O O O O O O O Si O O O O O O O O O Hf Hf O O O O O O O O Hf O O O O O O O Hf O O O O O O Hf Hf O O O O Hf O Hf Hf O O O Hf Hf O O O O Hf O O O Hf O Hf O O O Hf Hf Hf O Hf O Hf O Hf Hf Hf Hf O O Hf O Ti O O Be O O O O Ti Ti O O Ti O O O Be O Ti Ti O", "tags": "1000001100100110001011011011110010101011100100010011000011100010000010102122111222221221122212122111122111111221111212211121222222222211112211111111111111111111111111", "positions_angstrom": [[8.373, 9.462, 9.445], [5.124, 1.172, 6.051], [5.323, 3.706, 8.389], [8.865, 1.651, 5.754], [7.66, 2.62, 6.273], [10.136, 1.412, 6.724], [7.955, 0.317, 11.933], [3.788, 0.583, 10.17], [8.237, 4.099, 6.02], [4.528, 6.225, 8.395], [2.436, 0.089, 12.597], [8.641, 9.618, 7.881], [7.549, 8.554, 5.029], [9.025, 8.475, 15.97], [6.535, 7.867, 14.16], [0.167, 6.698, 8.415], [8.772, 8.165, 7.179], [3.753, 8.69, 8.856], [2.944, 10.037, 9.253], [9.89, 0.076, 7.602], [9.608, 4.296, 9.975], [5.274, 0.858, 12.516], [0.75, 8.021, 7.619], [1.277, 9.772, 11.731], [2.42, 1.64, 13.107], [2.434, 0.303, 7.915], [7.13, 8.814, 10.243], [0.09, 0.338, 11.727], [2.186, 3.678, 10.764], [3.308, 4.297, 9.792], [5.025, 7.752, 8.44], [9.002, 6.321, 5.211], [6.056, 1.847, 10.142], [10.246, 2.674, 7.753], [9.265, 1.183, 11.564], [6.013, 2.256, 8.586], [9.164, 2.326, 12.741], [3.163, 4.462, 6.992], [10.17, 2.878, 9.369], [2.764, 2.722, 11.946], [5.918, 9.77, 10.587], [3.552, 1.296, 5.671], [1.809, 5.321, 6.69], [9.258, 4.333, 14.563], [9.44, 5.14, 6.239], [1.423, 5.681, 8.242], [2.34, 0.419, 6.305], [3.367, 8.2, 14.204], [8.935, 7.883, 5.57], [7.305, 10.165, 7.156], [1.738, 9.535, 10.205], [1.316, 4.876, 11.47], [4.047, 4.688, 8.384], [1.264, 8.144, 6.07], [5.156, 1.198, 7.689], [0.493, 4.634, 5.969], [6.342, 7.688, 9.396], [5.224, 0.665, 10.908], [9.235, 1.762, 10.058], [9.471, 5.82, 7.716], [0.996, 1.225, 5.899], [10.416, 8.448, 5.166], [3.602, 1.808, 14.26], [2.024, 6.709, 5.823], [6.22, 2.295, 5.561], [6.49, 9.203, 6.108], [7.465, 2.416, 7.877], [5.609, 8.139, 6.964], [10.313, 6.975, 9.955], [2.268, 9.375, 5.782], [1.195, 2.739, 9.892], [5.518, 10.246, 5.374], [4.256, 4.852, 22.606], [1.917, 10.181, 17.877], [6.74, 10.1, 20.839], [8.215, 3.101, 22.225], [9.779, 6.4, 18.409], [5.348, 8.441, 19.108], [8.346, 4.915, 18.253], [1.49, 3.098, 20.84], [4.258, 8.35, 22.603], [6.738, 3.102, 20.843], [9.463, 3.109, 20.638], [4.258, 1.351, 22.603], [-0.136, 3.118, 16.778], [5.626, 4.852, 21.133], [4.216, 10.103, 20.646], [-0.18, 9.3, 16.552], [3.784, 8.367, 16.973], [1.491, 6.598, 20.842], [1.816, 1.346, 22.653], [9.51, 1.353, 22.592], [3.789, 7.511, 12.768], [0.377, 4.848, 21.125], [0.247, 1.594, 19.099], [7.07, 8.352, 22.654], [1.815, 4.845, 22.655], [5.97, 0.954, 14.92], [2.705, 7.995, 18.972], [4.897, 1.364, 18.922], [-0.138, 10.288, 18.45], [0.38, 8.347, 21.122], [4.212, 6.603, 20.647], [5.496, 4.832, 18.937], [4.308, 4.712, 13.755], [8.447, 1.356, 15.088], [9.228, 2.93, 18.408], [1.846, 8.203, 14.853], [1.733, 8.241, 17.178], [0.381, 1.347, 21.122], [7.071, 1.35, 22.653], [7.658, 9.353, 16.066], [1.101, 1.966, 13.931], [5.652, 8.44, 15.986], [4.158, 3.204, 18.525], [1.816, 8.349, 22.653], [2.237, 4.224, 15.604], [6.74, 6.6, 20.843], [1.493, 10.098, 20.837], [7.088, 0.891, 16.649], [4.259, 7.066, 15.061], [5.845, 6.734, 17.131], [9.509, 4.853, 22.599], [7.188, 1.448, 13.384], [9.511, 8.349, 22.594], [8.216, 6.599, 22.226], [4.211, 3.106, 20.648], [9.463, 6.602, 20.638], [7.069, 4.85, 22.656], [2.961, 3.097, 22.232], [8.217, 10.099, 22.223], [5.628, 1.35, 21.132], [9.466, 10.101, 20.638], [2.963, 10.097, 22.229], [8.743, 7.177, 16.878], [6.678, 4.843, 17.101], [2.387, 2.74, 17.864], [9.994, 2.595, 14.813], [2.962, 6.597, 22.232], [5.629, 8.351, 21.131], [4.003, 9.916, 18.534], [3.035, 5.123, 18.233], [0.262, 4.608, 18.934], [4.279, 6.769, 18.554], [8.695, 0.792, 17.93], [3.792, 3.588, 15.057], [6.705, 3.299, 13.14], [0.83, 8.443, 12.489], [4.685, 0.539, 14.095], [9.458, 8.092, 14.406], [6.687, 5.998, 12.598], [4.892, 3.636, 16.567], [7.331, 2.821, 17.35], [10.187, 5.573, 11.112], [7.956, 7.413, 13.072], [7.864, 8.204, 11.542], [0.876, 6.377, 17.168], [1.577, 4.301, 17.409], [9.109, 5.924, 12.586], [4.242, 9.538, 14.532], [5.496, 10.18, 17.117], [0.524, 8.212, 13.934], [6.821, 5.214, 15.115], [7.726, 4.654, 13.637], [5.072, 6.344, 13.501], [0.06, 8.291, 18.946]]}, "run_times": ["melt and quench of 2 cells with the learned potential PET-MAD, 64 runs (166 atoms): 2,324 to 5,666 s each on 4 vCPUs (AMD EPYC, Intel Xeon).", "r²SCAN relaxation, 128 runs (166 atoms): 115 to 806 s each on 16 vCPUs (AMD EPYC, Intel Xeon).", "HSE06 single point, 4 runs (166 atoms): 637 to 804 s each on 16 vCPUs (AMD EPYC, Intel Xeon)."]}